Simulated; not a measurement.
{"guest": "As", "face": "Rh(100)", "about": "As in place of Rh, from the face inwards. That bears on whether it gathers at the face of a growing film of Rh, or is buried in it.", "method": "Plane-wave PAW DFT in VASP 6.6.1, with its usual datasets at 450 eV. rev-vdW-DF2 made the structures, from the proposals of the learned potential PET-MAD. RPBE, BEEF-vdW and r²SCAN+rVV10 are single points on those, with all lengths scaled to each one's own lattice. The face is an ideal one, in a small cell with no other defect, and energies are electronic unless they say otherwise. The slab is Rh48, 9.4 Å thick with its lowest 16 atoms held, in a cell of 0.58 nm² by 23 Å. Its k-mesh is 3×3 for structures and 5×5 for energies, which are extrapolated from a Gaussian smearing of 0.2 eV, and have a dipole correction. The slab's runs have no spin, and each state was tested for a magnet from one start in rev-vdW-DF2. Against rev-vdW-DF2's, lengths are +1.2% in RPBE, +1.2% in BEEF-vdW, -0.3% in r²SCAN+rVV10. The guest is counted from AsH3 less 3/2 H2, in the gas, and the atom that it replaces from solid Rh.", "search": "One Rh atom was replaced in each of 3 of its planes. At each site, PET-MAD relaxed 32 starts up to 1.5 Å off the site, and DFT the lowest one or two that stayed within 2.4 Å of it and left the other atoms on theirs. Any structure in which whole planes of the film had slid was set aside, even if lower, since these values are for the unfaulted film. The guest may be lower between the atoms, on top of the face, or where a neighbour has filled the site, none of which is sought here, and nor is any barrier.", "known_errors": ["Our check against measurements, mostly quoted ones, had only lone atoms in pure metals, with no halogen and only two on a lattice site. It added the interstitials' zero-point energies. For the deepest H's energy against the enthalpy of solution in the bulk, in 14 cases (H), rev-vdW-DF2 was off by a mean 0.11 eV (24% of their mean size), and by 21% in the changes between them, which met our mark. The first figure is 42% in RPBE, 52% in BEEF-vdW and 23% in r²SCAN+rVV10. For the face's state against the deepest, beside the enthalpy of segregation, in 15 cases (C, S, Si and H), rev-vdW-DF2 was off by a mean 0.29 eV (23% of their mean size), and by 56% in the changes between them, which missed our mark. The first figure is 25% in RPBE, 25% in BEEF-vdW and 30% in r²SCAN+rVV10. Those on a lattice site were off by 0.70 eV (50%) and 0.75 eV (79%), against measurements that we had marked beforehand as weak.", "In random samples, the differences between a case's states and tops moved by a mean 0.01 eV (1% of their mean size) and at most 0.10 eV, in 174 cases, with two more k-points each way in rev-vdW-DF2. Lone atoms' formation energies then moved by a mean 0.01 eV (1% of their mean size) and at most 0.14 eV, in 171 cases. The Bader charges' grid wasn't tested.", "Our DFT code, a second code with its own datasets, differed on the energies between states and tops by a mean 0.02 eV (1% of their mean size) and at most 0.14 eV, in 122 cases, and in r²SCAN+rVV10 by a mean 0.02 eV (1% of their mean size) and at most 0.15 eV, in 122 cases. It didn't repeat the formation energies.", "On lattice sites, a larger slab moved those differences in rev-vdW-DF2 by a mean 0.11 eV (13% of their mean size) and at most 0.53 eV, in 18 cases, and the formation energies by a mean 0.09 eV (5% of their mean size) and at most 0.59 eV, in 20 cases.", "Between the atoms, a larger slab moved those differences in rev-vdW-DF2 by a mean 0.08 eV (4% of their mean size) and at most 0.37 eV, in 9 cases, and the formation energies by a mean 0.05 eV (4% of their mean size) and at most 0.20 eV, in 9 cases.", "With three times the starts, on the same potential, 1 of 119 states and 1 of 15 tops were new or over 0.05 eV lower."], "sites": [{"site_under_the_outermost_atoms_Å": 0.0, "the_guest_lies": "in the site", "formation_energy_eV": {"rev-vdW-DF2": -2.46, "RPBE": -1.88, "BEEF-vdW": -2.23, "r²SCAN+rVV10": -2.43, "range": "0.58 eV, 26% of their mean size", "signs": "agree"}, "energy_over_that_at_3.7_Å_eV": {"rev-vdW-DF2": -1.65, "RPBE": -1.51, "BEEF-vdW": -1.47, "r²SCAN+rVV10": -1.75, "range": "0.28 eV, 18% of their mean size", "signs": "agree"}, "in_rev-vdW-DF2": {"move_off_the_site_Å": 0.04, "height_over_the_clean_face's_outermost_atoms_Å": 0.04, "nearest_neighbours_Å": {"Rh": [2.67, 2.67, 2.67, 2.67, 2.71, 2.71, 2.71, 2.71]}, "bader_charge_e": 0.09, "largest_move_of_a_film_atom_Å": 0.02, "it_and_its_neighbours_Å": "As 0.00 0.00 0.04; Rh 0.00 1.91 -1.83; Rh -1.91 0.00 -1.83; Rh 0.00 -1.91 -1.83; Rh 1.91 0.00 -1.83; Rh 1.92 1.91 0.01; Rh -1.91 1.91 0.01; Rh -1.91 -1.92 0.01; Rh 1.92 -1.92 0.01"}}, {"site_under_the_outermost_atoms_Å": 1.8, "the_guest_lies": "in the site", "formation_energy_eV": {"rev-vdW-DF2": -0.95, "RPBE": -0.53, "BEEF-vdW": -0.94, "r²SCAN+rVV10": -0.86, "range": "0.42 eV, 51% of their mean size", "signs": "agree"}, "energy_over_that_at_3.7_Å_eV": {"rev-vdW-DF2": -0.14, "RPBE": -0.16, "BEEF-vdW": -0.18, "r²SCAN+rVV10": -0.17, "range": "0.04 eV, 25% of their mean size", "signs": "agree"}, "in_rev-vdW-DF2": {"move_off_the_site_Å": 0.08, "height_over_the_clean_face's_outermost_atoms_Å": -1.74, "nearest_neighbours_Å": {"Rh": [2.58, 2.58, 2.58, 2.58, 2.71, 2.71, 2.71, 2.71, 2.75, 2.75, 2.76, 2.76]}, "bader_charge_e": 0.29, "largest_move_of_a_film_atom_Å": 0.02, "it_and_its_neighbours_Å": "As 0.00 0.00 -1.74; Rh 0.00 -1.90 0.00; Rh -1.90 0.00 0.00; Rh 0.00 1.91 0.00; Rh 1.91 0.00 0.00; Rh -1.92 -1.92 -1.83; Rh -1.92 1.92 -1.83; Rh 1.92 1.92 -1.83; Rh 1.92 -1.92 -1.83; Rh 0.00 -1.90 -3.73; Rh -1.90 0.00 -3.73; Rh 0.00 1.91 -3.73; Rh 1.91 0.00 -3.73"}}, {"site_under_the_outermost_atoms_Å": 3.7, "the_guest_lies": "in the site", "formation_energy_eV": {"rev-vdW-DF2": -0.81, "RPBE": -0.37, "BEEF-vdW": -0.77, "r²SCAN+rVV10": -0.69, "range": "0.44 eV, 67% of their mean size", "signs": "agree"}, "in_rev-vdW-DF2": {"move_off_the_site_Å": 0.0, "height_over_the_clean_face's_outermost_atoms_Å": -3.73, "nearest_neighbours_Å": {"Rh": [2.7, 2.7, 2.7, 2.7, 2.71, 2.71, 2.71, 2.71, 2.72, 2.72, 2.72, 2.72]}, "bader_charge_e": 0.17, "largest_move_of_a_film_atom_Å": 0.03, "it_and_its_neighbours_Å": "As 0.00 0.00 -3.73; Rh 0.00 1.90 -1.81; Rh 0.00 -1.90 -1.81; Rh 1.90 0.00 -1.81; Rh -1.90 0.00 -1.81; Rh 0.00 1.91 -5.65; Rh 1.91 0.00 -5.65; Rh -1.91 0.00 -5.65; Rh 0.00 -1.91 -5.65; Rh 1.92 1.92 -3.73; Rh -1.92 1.92 -3.73; Rh 1.92 -1.92 -3.73; Rh -1.92 -1.92 -3.73"}}], "run_times": ["rev-vdW-DF2 single points on a crystal at several volumes in VASP (1 atoms): 361 s on 16 vCPUs (AMD EPYC).", "RPBE single points on a crystal at several volumes in VASP (1 atoms): 28 s on 16 vCPUs (Intel Xeon).", "BEEF-vdW single points on a crystal at several volumes in VASP (1 atoms): 242 s on 16 vCPUs (Intel Xeon).", "r²SCAN+rVV10 single points on a crystal at several volumes in VASP (1 atoms): 82 s on 16 vCPUs (AMD EPYC).", "a search with the learned potential PET-MAD, 4 runs (48 atoms): 36 to 79 s each on 16 vCPUs (AMD EPYC, Intel Xeon).", "rev-vdW-DF2 relaxation of a slab in VASP, with the learned potential PET-MAD choosing the steps, 6 runs (48 atoms): 535 to 966 s each on 16 vCPUs (AMD EPYC, Intel Xeon).", "rev-vdW-DF2 single point on a slab in VASP, with Bader's charges by critic2, 4 runs (48 atoms): 901 to 1,252 s each on 16 vCPUs (AMD EPYC).", "RPBE, BEEF-vdW and r²SCAN+rVV10 single points on a slab in VASP, 4 runs (48 atoms): 3,003 to 4,822 s each on 16 vCPUs (AMD EPYC, Intel Xeon).", "rev-vdW-DF2 test for spin in VASP, 4 runs (48 atoms): 1,261 to 4,755 s each on 16 vCPUs (AMD EPYC, Intel Xeon).", "rev-vdW-DF2 relaxation of a molecule, and its single points in four functionals, in VASP, 2 runs (2 to 4 atoms): 132 to 254 s each on 16 vCPUs (AMD EPYC)."]}